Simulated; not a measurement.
{"property": "core-level binding energies and their shifts (XPS)", "surface": "α-quartz SiO₂(0001) with 9.7 F per nm²", "species": "MeOH (methanol), adsorbed whole. Its O is bonded to 1 Si of the surface. It donates 1 hydrogen bond.", "structure_from": "r²SCAN+rVV10 in our DFT code relaxed it, after a search with a learned potential. It's the lowest structure found in which the adsorbate stays whole, and its reactions, which may lead lower, weren't searched for. In that functional it lies at -0.48 eV from the clean slab and the free adsorbate.", "series": ["Core levels after adsorption of water and the alcohols, ROH, on α-quartz SiO₂(0001) with 9.7 F per nm², changing the group R", "Core levels after adsorption of MeOH on fluorinated SiO₂, changing its form and face", "Core levels after adsorption of MeOH on α-quartz SiO₂(0001), changing how the surface is ended"], "slab": "The slab was cut from the bulk crystal, with five planes of Si. Its lowest layers are held at the bulk's places, and their cut bonds are capped with OH. Its top was annealed with the learned potential PET-MAD-S 1.6, and r²SCAN+rVV10 then chose among several forms. Here its cell has 35 Si, 71 O, 18 H, 14 F and C in all, on 1.44 nm², which makes 0.70 of the added species per nm². Its highest filled level lies at its back.", "definition": "A binding energy is the energy that takes one electron out of that atom's core shell, with the other electrons relaxed and the nuclei held, as in the main line of an X-ray photoelectron spectrum (XPS). It counts from the clean face's vacuum level, with the substrate's own lines held where they are on the clean face, as spectra are aligned in practice. A measured spectrum counts from the sample's Fermi level, and so lies several eV lower, so it's the distances between the lines here, the substrate's included, that compare with one. A shift is this line less the other, so that a positive one is a higher binding energy. Its initial-state part is the change in the depth of the shell's Kohn–Sham level without a hole, and its final-state part is the rest, which is negative where the hole is better screened. Satellites, multiplets and vibrations are left out.", "method": "Plane-wave PAW DFT in VASP 6.6.1, in r²SCAN, HSE06 and PBEsol, all on that one structure, with a cutoff of 450 eV, real-space projectors, Gaussian smearing of 0.05 eV, the Γ point, and the Coulomb kernel cut off across the vacuum. The PAW files are Si_GW, O, H, F and C. Each energy is the difference of two self-consistent total energies, with and without the hole (ΔSCF). The hole is spherical and has no spin, and the rest of the core is frozen. The runs have no spin. The electron leaves the slab. Our own classical correction turns the thin slab, with a hole in every cell, into a thick solid with one hole. It treats the hole as a charge in a layered dielectric (after Komsa and Pasquarello, Phys. Rev. Lett. 110, 095505, 2013), whose permittivity is the slab's own answer to a field in r²SCAN. With a hole the bands' fillings are held, with few or no empty bands, so VASP's warnings of too few bands and of their order are expected. The energy is minimised until a step gains under 3 meV, or for at most 16 steps (twice, if those still gain over 30), in PBEsol from the ground state's orbitals, and then in each other functional from the last one's. That aims at the state which grows out of the ground state, though where the hole pulls an empty level down, electrons can drift into it. Charges are Bader's, from critic2, and count the hole's own. They're only a rough guide to a shift, since a hole makes its atom's basin swell, and the border between two atoms of one element moves easily. So a species' gain of Bader electrons overstates what the hole draws from the slab, most of all where its atom is bonded to the surface. A bond here is a distance within about 0.4 Å of the sum of two covalent radii.", "scale": "The calculation gives only differences, so each functional is made to match one measured line of each element, which no shift depends on: O 1s at 539.9 eV in H2O gas (as given by Ozaki et al., 2016); C 1s at 290.84 eV in CH4 gas (as given by Wang and Chong, 2025); Si 2p3/2 at 107.1 eV in SiH4 gas (our estimate from the 107.3 eV that Ozaki et al., 2016 give for Si 2p, which we take for the doublet's centre).", "known_errors": "Our lab check was on OH, water and small molecules on oxides, half of them on TiO₂. r²SCAN missed 14 measured shifts between two lines of one element in one sample by 0.30 eV on average, or 11% of their mean size (HSE06 by 0.31 eV and PBEsol by 0.29 eV), and by 1.1 at most, and had the right sign in 14 of the 14 of 0.2 eV or more. It missed 4 distances between lines of unlike elements by 0.34 eV on average, or 0.16% (HSE06 by 0.26 eV and PBEsol by 0.53 eV), and by 0.5 at most. That met our own marks. It had no case like this one, with such a species on this sort of substrate, so these values' errors may be larger. On the molecules by which we chose the PAW files, r²SCAN's shifts differed on average from those of all-electron PySCF, whose whole core relaxes, by 0.03 eV for O (2%; 8 molecules; 0.05 eV in the final-state part alone), 0.05 eV for C (1%; 10 molecules; 0.03 eV in the final-state part alone) and 0.18 eV for Si (7%; 6 molecules; 0.11 eV in the final-state part alone). In tests on a few insulators and semiconductors, a line moved by 0.03 eV on average and 0.16 at most with the holes twice as far apart, at the same coverage (21 holes, in PBEsol); by 0.03 eV on average and 0.10 at most with a thicker slab (9 holes, in PBEsol); by 0.01 eV on average and 0.08 at most with a finer k-mesh (15 holes, in PBEsol); by 0.03 eV on average and 0.13 at most with a cutoff of 600 eV and exact projectors (9 holes, in r²SCAN). Between our thin slabs of one compound, the distance of the substrate's own lines from each other varies by up to about 0.4 eV (0.7 in SrTiO₃). No shift of a surface species from a free molecule was checked against measurements, and such a one also has the error of the face's vacuum level. The lines are for this coverage, and include the field of the species in the other cells. In three PBEsol tests outside metals, a quarter of the coverage moved a line by 0.14 to 0.37 eV, or 14 to 27% of the species' change to the vacuum level. A line also depends on its structure: bonds 0.02 Å shorter moved one molecule's Hf 4f by 0.22 eV.", "substrate": {"about": "Its own lines are of a hole on one atom near the clean slab's middle, which is only 5 Å under its outermost atoms, moved by their initial-state shifts to the mean of that element's atoms there.", "binding_energy_eV": {"Si 2p3/2": {"r²SCAN": 109.69, "HSE06": 109.76, "PBEsol": 109.4}, "O 1s": {"r²SCAN": 539.0, "HSE06": 539.0, "PBEsol": 538.93}}, "electronic_permittivity_in_the_slab's_middle_in_r²SCAN": 2.4, "change_of_the_vacuum_level_from_the_clean_face's_in_r²SCAN_eV": -0.67}, "lines": [{"line": "O 1s", "atom": "O1", "which_is": "O in MeOH, bonded to H and C, and to Si of the surface", "atoms_like_it_with_itself": 1, "bond_lengths_ang": {"H": [0.97], "C": [1.44], "surface Si": [2.11]}, "hydrogen_bonds": ["donated to F, 1.98 Å from the H"], "height_over_the_clean_face's_outermost_heavy_atom_ang": 0.5, "binding_energy_eV": {"r²SCAN": 540.25, "HSE06": 540.26, "PBEsol": 540.24}, "shifts": [{"from": "the substrate's own line", "eV": {"r²SCAN": 1.25, "HSE06": 1.26, "PBEsol": 1.31}, "initial-state_part_in_r²SCAN_eV": 0.58, "final-state_part_in_r²SCAN_eV": 0.67}, {"from": "free MeOH's O bonded to H and C", "eV": {"r²SCAN": 1.15, "HSE06": 1.17, "PBEsol": 1.06}, "initial-state_part_in_r²SCAN_eV": 2.42, "final-state_part_in_r²SCAN_eV": -1.27}], "in_r²SCAN": {"bader_charge_without_and_with_the_hole_e": [-1.23, -0.77], "species'_gain_of_bader_electrons_with_the_hole": 0.12, "correction_for_the_hole's_images_already_included_eV": 2.51}}, {"line": "C 1s", "atom": "C2", "which_is": "C in MeOH, bonded to 3 H and O", "atoms_like_it_with_itself": 1, "bond_lengths_ang": {"H": [1.09, 1.09, 1.09], "O": [1.44]}, "height_over_the_clean_face's_outermost_heavy_atom_ang": 1.6, "binding_energy_eV": {"r²SCAN": 293.12, "HSE06": 293.16, "PBEsol": 293.01}, "shifts": [{"from": "free MeOH's C bonded to 3 H and O", "eV": {"r²SCAN": 0.61, "HSE06": 0.64, "PBEsol": 0.53}, "initial-state_part_in_r²SCAN_eV": 1.45, "final-state_part_in_r²SCAN_eV": -0.84}], "in_r²SCAN": {"bader_charge_without_and_with_the_hole_e": [0.46, -0.6], "species'_gain_of_bader_electrons_with_the_hole": 0.08, "correction_for_the_hole's_images_already_included_eV": 2.62}}, {"line": "Si 2p3/2", "atom": "Si3", "which_is": "surface Si bonded to 2 F and 2 O, and to O of the species", "atoms_like_it_with_itself": 1, "bond_lengths_ang": {"F": [1.58, 1.6], "O": [1.62, 1.67], "species O": [2.11]}, "height_over_the_clean_face's_outermost_heavy_atom_ang": -1.2, "binding_energy_eV": {"r²SCAN": 110.16, "HSE06": 110.25, "PBEsol": 109.81}, "shifts": [{"from": "the substrate's own line", "eV": {"r²SCAN": 0.47, "HSE06": 0.49, "PBEsol": 0.41}, "initial-state_part_in_r²SCAN_eV": 0.18, "final-state_part_in_r²SCAN_eV": 0.29}], "in_r²SCAN": {"bader_charge_without_and_with_the_hole_e": [3.26, 3.52], "correction_for_the_hole's_images_already_included_eV": 2.31}}], "agreement_of_the_functionals": {"shifts_whose_sign_they_agree_on": 4, "shifts_whose_sign_they_disagree_on": 0, "their_mean_span": "0.09 eV, or 10% of the shifts' mean size"}, "clean_face's_top_atoms'_binding_energies_in_r²SCAN_eV": ["Si bonded to 2 F and 2 O, 1.3 Å deep: 110.36", "O bonded to 2 Si, 1.8 Å deep: 539.28", "Si bonded to 4 O, 3.0 Å deep: 109.80", "O bonded to 2 Si, 2.4 Å deep: 539.33"], "structure": {"about": "In Å, with z along the outward normal. The atoms with lines are numbered, and the rest of the species and the slab's nearest atoms follow.", "cell_ang": [[12.878, 0.0, 0.0], [-6.439, 11.153, 0.0], [0.0, 0.0, 22.0]], "atoms": ["O1 0.00 0.00 0.00", "C2 -0.23 -0.79 1.19", "Si3 -1.33 -0.19 -1.63", "H 0.49 -0.50 1.95", "H -1.24 -0.56 1.52", "H -0.14 -1.85 0.96", "H 0.91 -0.13 -0.29", "F -2.32 0.41 -0.56", "F -0.99 -1.74 -1.46", "O -0.15 0.70 -2.32", "O -2.38 -0.28 -2.92", "F 2.62 -1.12 -0.48", "F 2.82 1.60 -1.30", "F -0.99 -4.36 -0.42", "Si -3.38 -1.40 -3.49", "Si 0.21 1.71 -3.51", "Si 3.28 -1.77 -1.76", "O 2.14 -1.93 -2.88", "O -3.81 -2.41 -2.30", "F -1.66 3.20 -1.34", "O -0.12 -2.35 -4.14"]}, "run_times": ["the ground state of a slab in VASP, in PBEsol and then r²SCAN and then HSE06, with its answer to a field (139 atoms): 1,622 s on 16 vCPUs (Intel Xeon).", "a core hole of a slab in VASP, in PBEsol and then r²SCAN and then HSE06, 3 runs (139 atoms): 923 to 1,031 s each on 16 vCPUs (AMD EPYC, Intel Xeon)."]}